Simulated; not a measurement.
{"formula": "NaHg2Cl5", "space_group": "P1", "property": "band gap", "method": {"name": "HSE06, without phonons or spin–orbit coupling, but for the values that name the coupling", "program": "dft", "known_error": "In our tests on 150 semiconductors to which it gave 1 to 4 eV, HSE06 missed the measured gap by 0.3 eV on average, and was up to about 1 eV too narrow in ionic ones."}, "notes": ["The change that spin–orbit coupling makes to the gap is from HSE06 made self-consistent with it.", "Coordinates of k are in the reciprocal axes of the conventional cell."], "caution": "The crystal's structure or ground state is in some doubt; see the notes after the results.", "values": {"band_gap_eV": 3.44, "gap_type": "indirect", "valence_top_at": "zone-boundary point k = (0, 0.5, 0)", "conduction_bottom_at": "Γ", "least_direct_gap_eV": 4.16, "least_direct_gap_at": "Γ", "band_gap_with_spin_orbit_eV": 3.41, "least_direct_gap_with_spin_orbit_eV": 4.16}, "structure": {"cell": {"a": 6.782, "b": 5.707, "c": 6.788, "alpha": 64.69, "beta": 82.36, "gamma": 69}, "sites": [["Na", "1a", 0, 0, 0], ["Hg", "1a", 0.1689, 0.2038, 0.4085], ["Hg", "1a", 0.6185, 0.6451, 0.4089], ["Cl", "1a", -0.034, 0.4698, 0.0698], ["Cl", "1a", 0.1983, 0.6837, 0.3895], ["Cl", "1a", 0.3534, 0.9002, 0.7494], ["Cl", "1a", 0.5751, 1.1019, 0.1717], ["Cl", "1a", 0.7626, 0.1789, 0.634]], "relaxed_in": "r²SCAN+rVV10", "starting_structure": "a calculated one from the Alexandria database"}, "ground_state": {"method": "r²SCAN+rVV10", "program": "dft", "energy_above_hull_meV_per_atom": 60, "band_gap_eV": 2.6, "band_gap_with_spin_orbit_eV": 2.57, "magnetic_order": "none"}, "notes_on_the_results": {"notes": ["The remaining notes are on the crystal's structure and ground state.", "The crystal's relaxation moved far from the starting structure.", "The crystal's strongest bonds, judged by their lengths, formed layers before its relaxation, and now form a three-dimensional network."]}, "run_times": {"this_property": ["HSE06 single point with band energies, 2 runs (8 atoms): 17 s (3×3×3 k-mesh, bands at 1 k-point) and 45 s (48 k-points, bands at 4 k-points) on 16 vCPUs (Intel Xeon).", "HSE06+SOC single point with band energies (8 atoms, 3×3×3 k-mesh, bands at 1 k-point): 1.8 min on 16 vCPUs (Intel Xeon).", "Together these used 45 vCPU-minutes."]}}